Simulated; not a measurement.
{"material": "amorphous SiO₂/largely crystalline HfO₂ with an oxide layer of 75% Pm and 25% Lu", "family": "dipole layers between amorphous silica and largely crystalline hafnia", "design": {"dopant": "Pm", "codopant": "Lu", "share": 25}, "added_cations_1e14_per_cm2": {"Lu": 1.81, "Pm": 5.44}, "method": "Learned potentials made this structure. NEP89 quenched the two films, and PET-MAD relaxed them, and then, with every mass set to 25 u, melted the middle of the stack at 5000 K, held it at 3200 K for 4.5 ps, cooled it to 1400 K in 9 ps and then to 100 K, and relaxed it. r²SCAN in our DFT code at 500 eV (PAW, Γ point, dipole correction) then relaxed it for up to 12 steps, towards 0.12 eV/Å. Atoms tagged 0 stayed where the potentials put them, and those tagged 2 moved as one body. The undoped stacks' and crystalline oxides' values were calculated beforehand in our DFT code, with the same PAW files. A threshold shift is the vacuum step of a blank, which is the same stack with a layer of HfO₂, less this stack's. The learned potential is poor for open 4f shells, so it melted La in place of Pm, and only the DFT relaxation tells the two apart. There Pm is trivalent, with its 4f electrons held in the core, so their levels are left out of the gap.", "check_against_measurements": "This method missed its check: for six elements, differences between mean shifts were 0.32 V off, where 0.25 was allowed and predicting no change gives 0.44. That supports a large change's direction, and not its size. The other quantities are unchecked. No measured shift was compared for Lu. No measured shift was compared for Pm.", "limits": "There is no silicon channel, gate metal or fixed charge, and the layer was put at the interface by hand. The potentials have no explicit long-range electrostatics. PET-MAD's energies favour large dipoles more than r²SCAN's do, so it probably exaggerates differences between layers. The slab's free faces can set its gap. The melt's height is fixed by an assumed volume for each oxide, which the added thickness mostly repeats.", "note": "This is one small glass. Its step scatters from glass to glass by 0.6 to 1.2 V, depending on the layer, so only the mean of many is a prediction. A state's shares are as our DFT code divides it among the atoms, and another division would give other shares.", "caution": "Some of these results are doubtful; see the notes after them.", "zero_of_the_shifts": "The blank only adds HfO₂ to HfO₂, which should shift nothing, yet its vacuum step lies 0.26 ± 0.05 V from that of the stack with no layer, for an unknown cause. So the zero of these shifts is unsure by about that much, and those from the blank were mostly more negative than the measured ones.", "threshold_shift_of_all_cells_V": {"mean": -0.465, "standard_error": 0.071, "cells": 128, "mean_from_the_stack_with_no_layer": -0.201}, "r2SCAN": {"vacuum_step_hafnia_less_silica_eV": -0.521, "slab_gap_eV": 4.013, "highest_filled_state_shares": {"O": 0.93, "Si": 0.0, "Hf": 0.02, "Pm": 0.03, "Lu": 0.02}, "lowest_empty_state_shares": {"O": 0.67, "Si": 0.13, "Hf": 0.02, "Pm": 0.17, "Lu": 0.01}, "threshold_shift_V": -0.65, "largest_force_left_eV_per_angstrom": 0.114, "dopants": {"Lu": {"effective_coordination_number": 5.13, "oxygen_bond_angstrom": 2.202, "share_of_its_oxygens_on_Si": 0.09, "share_of_its_oxygens_on_Hf": 0.73}, "Pm": {"effective_coordination_number": 4.89, "oxygen_bond_angstrom": 2.336, "share_of_its_oxygens_on_Si": 0.23, "share_of_its_oxygens_on_Hf": 0.59}}, "Si_O_Si_bridges": 46, "oxygens_on_one_Si": 4, "O_O_bonds": 0}, "structure_from_the_learned_potentials": {"cell_angstrom": [10.5, 10.5, 29.0], "elements": "O O O O O Si Si O O O O O O O Si O O Si O O O Si Si Si Si O O Si O O O Si O Si O O O O O O O Si O O O Si O Si O O Si Si O O Si O Si O O Si Si O O O Si O Si O O Si O Si Hf Hf Hf Hf Hf O O O O Hf O O Hf O Hf Hf Hf O O O O Hf O Hf O O O O O O O O O O O O O O O Hf Hf O Hf O Hf O O O Hf O Hf O O O O Hf O Hf O Hf Hf Hf O O O O O O O O O Hf O O Pm Lu Pm Pm O Pm O O O Pm Lu O Pm O O O O O", "tags": "11101111001111100001111010001011000001101101100001000001001011000110000121212121212221212211122211122221221121121221221211112211111121221221221111111111111111111111", "positions_angstrom": [[3.377, 7.974, 13.016], [2.241, 7.936, 10.464], [1.856, 6.034, 12.014], [6.349, 4.383, 5.619], [6.865, 9.071, 9.005], [3.026, 7.195, 11.699], [1.831, 4.484, 11.496], [4.35, 6.516, 11.022], [3.03, 7.819, 5.972], [0.044, 4.913, 8.35], [10.297, 0.242, 9.889], [8.142, 3.494, 11.996], [7.926, 10.364, 11.129], [6.652, 5.355, 11.422], [3.998, 0.674, 10.804], [4.617, 9.996, 6.14], [5.6, 1.878, 5.626], [1.66, 4.864, 8.406], [2.139, 3.711, 7.374], [9.845, 3.138, 15.458], [6.6, 8.005, 11.356], [6.671, 3.733, 11.317], [2.472, 9.036, 9.283], [7.954, 4.515, 5.884], [5.932, 6.631, 10.756], [3.749, 8.804, 8.321], [10.024, 2.492, 7.305], [2.183, 3.877, 5.753], [6.507, 3.092, 9.829], [4.959, 3.397, 7.699], [10.088, 9.429, 12.351], [9.552, 3.008, 11.332], [3.728, 3.622, 5.323], [8.817, 10.15, 6.02], [9.662, 0.844, 5.288], [1.021, 2.878, 5.158], [1.15, 9.013, 8.318], [5.544, 3.144, 12.285], [6.313, 6.523, 9.189], [2.187, 6.271, 7.811], [2.157, 4.503, 9.904], [4.102, 2.692, 12.915], [5.723, 0.973, 8.098], [9.574, 8.317, 9.705], [2.757, 10.39, 10.142], [6.803, 7.678, 8.171], [1.872, 5.429, 5.344], [10.202, 9.527, 8.802], [5.679, 7.827, 7.002], [3.768, 1.199, 12.328], [5.149, 3.364, 6.071], [10.038, 2.383, 5.677], [9.385, 9.998, 7.521], [8.171, 4.303, 7.499], [5.798, 0.552, 6.516], [4.186, 2.013, 9.896], [9.48, 3.697, 8.247], [8.848, 3.365, 5.138], [9.815, 1.559, 11.964], [4.233, 8.568, 6.806], [6.715, 9.463, 10.566], [9.301, 3.104, 9.736], [7.244, 10.468, 6.136], [8.555, 5.945, 5.367], [9.135, 7.288, 6.086], [2.9, 3.657, 12.356], [5.377, 2.375, 8.871], [8.223, 7.359, 7.445], [0.26, 7.228, 6.264], [1.817, 6.752, 6.3], [8.934, 8.699, 5.285], [9.563, 0.059, 11.346], [0.946, 1.397, 23.426], [5.34, 4.952, 19.807], [3.54, 3.147, 22.341], [10.445, 8.583, 19.718], [8.789, 6.647, 22.318], [3.785, 3.12, 20.228], [2.424, 4.896, 22.046], [6.323, 6.806, 20.01], [7.669, 4.898, 22.034], [2.55, 3.142, 18.513], [4.911, 3.151, 23.815], [7.353, 10.141, 23.851], [6.205, 1.395, 23.438], [9.172, 8.554, 18.161], [3.541, 6.649, 22.339], [7.565, 3.145, 18.227], [8.787, 10.147, 22.317], [2.098, 3.145, 23.862], [9.396, 4.364, 17.914], [1.332, 7.811, 18.544], [3.988, 8.255, 18.093], [6.206, 4.897, 23.435], [10.155, 3.147, 23.793], [0.95, 4.894, 23.428], [6.595, 8.515, 18.122], [6.352, 10.199, 19.961], [1.086, 3.097, 20.037], [4.95, 1.403, 21.856], [4.951, 8.397, 21.854], [7.354, 6.647, 23.849], [2.096, 6.647, 23.855], [0.146, 6.08, 15.632], [7.67, 8.396, 22.03], [10.198, 1.4, 21.836], [6.452, 1.275, 18.055], [8.986, 3.165, 20.18], [10.198, 8.401, 21.838], [4.291, 9.971, 15.846], [5.333, 10.258, 10.817], [6.207, 8.394, 23.433], [7.767, 6.894, 18.438], [7.354, 3.148, 23.851], [0.95, 8.398, 23.426], [3.753, 6.558, 20.15], [3.539, 10.15, 22.338], [4.91, 10.15, 23.81], [6.896, 5.059, 18.426], [2.095, 10.148, 23.859], [10.428, 1.44, 19.689], [9.307, 6.592, 19.994], [5.077, 1.356, 19.713], [6.579, 3.356, 16.414], [10.156, 6.648, 23.792], [4.91, 6.649, 23.814], [1.033, 10.258, 19.631], [5.165, 8.519, 19.723], [7.993, 6.727, 16.466], [2.874, 6.574, 18.235], [4.109, 4.734, 18.197], [10.285, 4.684, 19.733], [8.787, 3.148, 22.318], [7.768, 10.188, 18.418], [2.422, 1.399, 22.043], [10.198, 4.895, 21.84], [1.036, 1.784, 17.869], [2.425, 8.401, 22.045], [4.948, 4.902, 21.855], [3.832, 10.167, 20.164], [10.154, 10.153, 23.792], [7.669, 1.396, 22.04], [9.031, 10.195, 20.157], [0.472, 4.412, 16.472], [1.37, 5.055, 18.456], [8.995, 1.474, 18.202], [4.48, 7.796, 15.051], [9.956, 1.166, 16.285], [7.855, 5.148, 14.849], [9.876, 7.273, 11.697], [0.653, 9.945, 16.113], [5.758, 1.094, 15.831], [6.287, 3.091, 19.82], [2.364, 3.663, 16.47], [3.85, 1.615, 18.05], [2.48, 10.113, 17.602], [4.42, 4.423, 15.989], [5.635, 5.751, 14.852], [9.655, 8.178, 15.583], [3.244, 6.351, 16.26], [8.804, 6.923, 13.617], [4.323, 2.728, 14.496], [8.089, 10.444, 16.252], [0.271, 4.031, 11.721]]}, "structure_after_r2SCAN": {"cell_angstrom": [10.5, 10.5, 29.0], "elements": "O O O O O Si Si O O O O O O O Si O O Si O O O Si Si Si Si O O Si O O O Si O Si O O O O O O O Si O O O Si O Si O O Si Si O O Si O Si O O Si Si O O O Si O Si O O Si O Si Hf Hf Hf Hf Hf O O O O Hf O O Hf O Hf Hf Hf O O O O Hf O Hf O O O O O O O O O O O O O O O Hf Hf O Hf O Hf O O O Hf O Hf O O O O Hf O Hf O Hf Hf Hf O O O O O O O O O Hf O O Pm Lu Pm Pm O Pm O O O Pm Lu O Pm O O O O O", "tags": "11101111001111100001111010001011000001101101100001000001001011000110000121212121212221212211122211122221221121121221221211112211111121221221221111111111111111111111", "positions_angstrom": [[3.467, 8.126, 12.842], [2.207, 7.895, 10.421], [1.874, 6.069, 12.027], [6.349, 4.383, 5.619], [6.875, 9.074, 8.995], [3.067, 7.206, 11.653], [1.739, 4.543, 11.464], [4.297, 6.44, 10.912], [3.03, 7.819, 5.972], [0.044, 4.913, 8.35], [10.269, 0.235, 9.896], [8.043, 3.46, 11.982], [7.9, 10.349, 11.146], [6.574, 5.322, 11.41], [3.95, 0.665, 10.726], [4.617, 9.996, 6.14], [5.6, 1.878, 5.626], [1.66, 4.864, 8.406], [2.139, 3.711, 7.374], [9.681, 3.537, 14.666], [6.416, 8.043, 11.333], [6.594, 3.71, 11.268], [2.462, 9.009, 9.265], [7.954, 4.515, 5.884], [5.89, 6.622, 10.743], [3.749, 8.804, 8.321], [10.024, 2.492, 7.305], [2.183, 3.877, 5.753], [6.491, 3.063, 9.788], [4.959, 3.397, 7.699], [10.081, 9.485, 12.387], [9.485, 3.052, 11.339], [3.728, 3.622, 5.323], [8.817, 10.15, 6.02], [9.662, 0.844, 5.288], [1.021, 2.878, 5.158], [1.15, 9.013, 8.318], [5.432, 3.077, 12.163], [6.338, 6.516, 9.186], [2.187, 6.271, 7.811], [2.131, 4.547, 9.899], [3.951, 2.669, 12.742], [5.723, 0.973, 8.098], [9.576, 8.31, 9.673], [2.713, 10.366, 10.098], [6.803, 7.678, 8.171], [1.872, 5.429, 5.344], [10.202, 9.527, 8.802], [5.679, 7.827, 7.002], [3.644, 1.165, 12.228], [5.149, 3.364, 6.071], [10.038, 2.383, 5.677], [9.385, 9.998, 7.521], [8.171, 4.303, 7.499], [5.798, 0.552, 6.516], [4.106, 2.016, 9.822], [9.48, 3.697, 8.247], [8.848, 3.365, 5.138], [9.783, 1.596, 11.95], [4.233, 8.568, 6.806], [6.68, 9.466, 10.555], [9.264, 3.111, 9.732], [7.244, 10.468, 6.136], [8.555, 5.945, 5.367], [9.135, 7.288, 6.086], [2.756, 3.623, 12.245], [5.346, 2.362, 8.858], [8.223, 7.359, 7.445], [0.26, 7.228, 6.264], [1.817, 6.752, 6.3], [8.934, 8.699, 5.285], [9.532, 0.079, 11.353], [0.733, 1.689, 22.628], [5.145, 5.235, 19.033], [3.327, 3.439, 21.543], [10.255, 8.894, 18.92], [8.576, 6.939, 21.519], [3.573, 3.412, 19.452], [2.211, 5.188, 21.247], [6.125, 7.105, 19.218], [7.456, 5.19, 21.235], [2.328, 3.42, 17.736], [4.698, 3.443, 23.016], [7.14, 10.433, 23.053], [5.992, 1.688, 22.639], [8.968, 8.847, 17.37], [3.328, 6.941, 21.54], [7.39, 3.436, 17.473], [8.574, 10.439, 21.518], [1.884, 3.437, 23.064], [9.18, 4.714, 17.122], [1.14, 8.137, 17.766], [3.776, 8.551, 17.274], [5.993, 5.189, 22.636], [9.942, 3.439, 22.994], [0.737, 5.186, 22.63], [6.373, 8.794, 17.299], [6.156, 10.466, 19.175], [0.863, 3.389, 19.245], [4.737, 1.695, 21.057], [4.738, 8.689, 21.056], [7.141, 6.939, 23.05], [1.883, 6.939, 23.056], [0.083, 6.537, 14.917], [7.457, 8.688, 21.232], [9.984, 1.692, 21.038], [6.258, 1.555, 17.302], [8.768, 3.458, 19.368], [9.985, 8.693, 21.04], [4.208, 10.304, 15.258], [5.335, 10.343, 10.747], [5.994, 8.686, 22.634], [7.568, 7.172, 17.671], [7.141, 3.44, 23.052], [0.736, 8.69, 22.627], [3.551, 6.874, 19.362], [3.326, 10.442, 21.539], [4.697, 10.442, 23.011], [6.664, 5.349, 17.613], [1.882, 10.44, 23.06], [10.23, 1.726, 18.883], [9.099, 6.889, 19.208], [4.854, 1.644, 18.933], [6.535, 3.597, 15.626], [9.943, 6.94, 22.994], [4.697, 6.941, 23.016], [0.834, 10.566, 18.807], [4.948, 8.809, 18.926], [7.781, 7.082, 15.703], [2.643, 6.87, 17.486], [3.887, 5.002, 17.476], [10.069, 4.983, 18.95], [8.574, 3.44, 21.52], [7.571, 10.462, 17.655], [2.209, 1.691, 21.244], [9.985, 5.187, 21.042], [0.826, 2.085, 17.062], [2.212, 8.693, 21.246], [4.735, 5.194, 21.057], [3.628, 10.44, 19.37], [9.941, 10.445, 22.993], [7.456, 1.688, 21.241], [8.829, 10.496, 19.357], [0.287, 4.818, 15.704], [1.148, 5.382, 17.711], [8.795, 1.75, 17.388], [4.607, 8.098, 14.85], [9.81, 1.499, 15.477], [7.653, 5.405, 14.237], [10.182, 7.363, 11.582], [0.459, 10.242, 15.43], [5.755, 1.318, 15.139], [6.076, 3.381, 19.033], [2.139, 4.034, 15.721], [3.588, 1.88, 17.337], [2.306, 10.432, 16.813], [4.281, 4.711, 15.348], [5.503, 5.99, 14.208], [9.438, 8.524, 14.88], [3.146, 6.628, 15.574], [8.655, 7.034, 12.994], [4.127, 2.782, 14.3], [7.916, 10.705, 15.434], [0.166, 4.147, 11.665]]}, "notes_on_the_results": {"known_limit": "Where our DFT code holds a lanthanide's 4f shell in the core, it uses pslibrary's PAW files with an added f projector. That projector was set by agreement with VASP, so a repeat in VASP isn't wholly independent. "}, "run_times": ["melt and quench of 2 cells with the learned potential PET-MAD, 64 runs (164 atoms): 3,929 to 6,379 s each on 4 vCPUs (AMD EPYC).", "r²SCAN relaxation in our DFT code, 128 runs (164 atoms): 197 to 1,053 s each on 16 vCPUs (AMD EPYC, Intel Xeon).", "HSE06 single point in our DFT code, 4 runs (164 atoms): 778 to 956 s each on 16 vCPUs (AMD EPYC, Intel Xeon)."]}